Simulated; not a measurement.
{"formula": "Zn2PdF6", "space_group": "P-31m", "property": "relaxed structure and formation energy", "method": {"name": "r²SCAN", "program": "dft", "known_error": "On oxides and halides in our tests, it missed measured formation enthalpies by 0.07 eV per atom and volumes by 1% on average. Its competing phases and elements may have used any of our builds. Put on one zero, their energies agreed within 0.13 meV per atom in nine of ten, but about one magnetic run in fifty ended in another state."}, "notes": ["A learned potential took the relaxation's first steps, and DFT finished it. No distortion of lower symmetry was looked for, except any that an order of spins or orbitals brings, so the crystal may be unstable against one.", "The hull is built from a list of measured and predicted phases of these elements, in the same method. Most of those were relaxed by a learned potential and then loosely by DFT, which in a few left the potential's cell as it was.", "In our tests the cohesive energies of 22 transition metals missed by 0.4 eV per atom on average, and a compound carries its elements' errors in proportion.", "The formation energy is relative to hcp Zn, fcc Pd (ferromagnetic in r²SCAN, unlike the real metal; the moments lower that metal by about 10 meV per Pd atom) and F₂ molecules.", "Our list of phases has no other structure of this formula, so none was compared.", "Its gap is called direct or indirect in the zone of the magnetic cell, which is twice as large as the crystal's primitive cell and folds its bands.", "r²SCAN can choose the wrong magnetic order, or give one to a crystal that really has none."], "caution": "Some of these results are doubtful; see the notes after them.", "structure": {"cell": {"a": 5.255, "c": 4.594}, "sites": [["Zn", "2c", "1/3", "2/3", 0], ["Pd", "1b", 0, 0, 0.5], ["F", "6k", 0.3473, 0, 0.234]], "relaxed_in": "r²SCAN", "before_relaxation": {"source": "a calculated one from the Alexandria database", "space_group": "P-31m", "cell": {"a": 5.355, "c": 4.664}, "sites": [["Zn", "2c", "1/3", "2/3", 0], ["Pd", "1b", 0, 0, 0.5], ["F", "6k", 0.3462, 0, 0.2337]]}}, "values": {"formation_energy_eV_per_atom": -2.175, "energy_above_hull_meV_per_atom": 23, "cohesive_energy_eV_per_atom": 3.54, "band_gap_eV": 2.32, "gap_is_direct": false, "least_direct_gap_eV": 2.41, "density_g_per_cm3": 5.31, "volume_Å3_per_atom": 12.21, "magnetic_order": "antiferromagnetic", "kind_of_order_is_decided_in_this_method": true, "net_moment_μB_per_formula_unit": 0.0, "dimensions_of_bonding": 3, "is_polar": false, "nearest_neighbours_Å": {"Zn–F": 2.02, "Pd–F": 2.2}, "neighbours": {"Zn": "6 F at 2.02 Å [ZnF₆ octahedron, angles 83 to 94°]", "Pd": "6 F at 2.20 Å [PdF₆ octahedron]", "F": "2 Zn at 2.02 Å and 1 Pd at 2.20 Å"}, "shortest_distances_of_other_pairs_Å": {"Zn–Zn": 3.03, "Zn–Pd": 3.81}, "lowest_mixture_of_other_formulas": [{"formula": "ZnF2", "space_group": "P4_2/mnm", "share_of_atoms": 0.667, "formation_energy_eV_per_atom": -2.591, "structure_is_from": "the Materials Project"}, {"formula": "PdF2", "space_group": "Pa-3", "share_of_atoms": 0.333, "formation_energy_eV_per_atom": -1.412, "structure_is_from": "the Materials Project"}], "energy_above_that_mixture_meV_per_atom": 23}, "notes_on_the_results": {"notes": ["Through its 6 F, Zn shares edges with 3 Zn, and corners with 6 Pd. Through its 6 F, Pd shares corners with 12 Zn.", "The PdF₂ in the mixture lies 2 meV per atom below its usual form, which is in space group P4_2/mnm (COD 2310524).", "Without a U, the gap in r²SCAN of a compound with moments on an open d shell can be several times too narrow."]}, "run_times": {"relaxation_and_ground_state": ["The learned potential PET-MAD, first guess at the structure, which DFT may not use (9 atoms): 13 s on 4 vCPUs (AMD EPYC).", "r²SCAN single point, 9 runs: from 7 s (9 atoms, 80 k-points, light settings) to 20 s (9 atoms, 392 k-points, spin-polarised) on 4 vCPUs (AMD EPYC), summing to 1.8 min.", "r²SCAN single point, 2 runs (spin-polarised): 11 s (18 atoms, 196 k-points) and 14 s (36 atoms, 32 k-points, light settings) on 16 vCPUs (AMD EPYC).", "r²SCAN relaxation (9 atoms, 96 k-points, spin-polarised, 6 steps): 19 s on 4 vCPUs (AMD EPYC).", "r²SCAN single point with band energies, 3 runs (18 atoms, 196 k-points, spin-polarised): from 12 s (bands at 21 k-points) to 17 s (bands at 42 k-points) on 16 vCPUs (AMD EPYC), summing to 44 s.", "Together these used 28 vCPU-minutes."]}}